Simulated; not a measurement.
{"formula": "Sr3CdPtO6", "space_group": "R-3c", "property": "orbital make-up of the electronic states", "method": {"name": "r²SCAN, with Löwdin's projections of the states", "program": "our DFT code", "known_error": "In our tests on 61 crystals, our DFT code and VASP agreed within 0.05 eV on a centre and 1 point on a share nine times in ten, but another choice of orbitals often changes a share by 10 to 60% of itself, and typically moves a centre by 0.1 eV, or by 0.3 for an early metal's d and 0.7 for a metal's p."}, "notes": ["Our DFT code projects the states on free atoms' orbitals, made orthogonal by Löwdin's method, and our own script averages over energy, so counts and shares are approximate.", "A shell's centre is the mean energy of the middle 80% of its filled states, over all its element's atoms, and its marks are the means around their 10% and 90% points. Its count includes its share of the bonds, so a formally empty shell has one too.", "What a shell has below the lowest energy that is counted, as in the 2s bands of N, O and F, is left out, so its count can be short.", "In our tests against measurement (in arXiv:1505.05245 and arXiv:2007.11150), r²SCAN put the d states of Zn and Cd 1.6 to 3.2 eV too high.", "Energies are from the valence-band top, and states are counted down to −12 eV, or −17 for Cd 4d. A shell may have gaps between its marks, so its centre is a mean and needn't be a level. Weight in a distant band can pull a mark far out, and the centre too.", "The shares of the highest filled and the lowest empty state are means over any states that are degenerate with them. Those within 0.3 eV can differ, since a flatter band nearby can outweigh that state.", "The rest of the states lies in shells that aren't named, such as most elements' outer s, or in no orbital, as between the atoms. At the lowest empty state it is so large that the named shells are a poor description. Most metals' empty p shells aren't projected on, so their neighbours' counts and shares take in part of that weight.", "The empty d shell of Sr is projected on for the shares, and not for the counts.", "The d shell of Sr is wide enough to take in part of the neighbours' states, so its weight in the filled states can be too high.", "These states are calculated without spin–orbit coupling, which would split Pt 5d.", "The remaining notes are on the crystal's structure and ground state.", "In our tests on compounds of Rh, Ir, Pd, Pt or Au with oxygen or a halogen, the gap in r²SCAN was typically 30 to 50% narrower than HSE06's, which may itself be too wide."], "structure": {"cell": {"a": 9.637, "c": 11.674}, "sites": [["Sr", "18e", 0.3636, 0, 0.25], ["Cd", "6a", 0, 0, 0.25], ["Pt", "6b", 0, 0, 0], ["O", "36f", 0.0222, 0.1787, 0.3942]], "relaxed_in": "r²SCAN", "starting_structure": "a measured one from the Crystallography Open Database"}, "values": {"filled_shells": {"Cd 4d": {"electrons_per_atom": 9.9, "centre_eV": -7.44, "lower_mark_eV": -7.6, "upper_mark_eV": -6.1}, "Pt 5d": {"electrons_per_atom": 7.6, "centre_eV": -3.74, "lower_mark_eV": -5.6, "upper_mark_eV": -0.4}, "O 2p": {"electrons_per_atom": 5.2, "centre_eV": -2.64, "lower_mark_eV": -5.3, "upper_mark_eV": -0.9}}, "shares_within_0.3_eV_of_the_valence_band_top_percent": {"O 2p": 57, "Pt 5d": 36, "Sr 4d": 2, "Cd 4d": 1, "the rest": 3}, "shares_within_0.3_eV_of_the_conduction_band_bottom_percent": {"Pt 5d": 42, "O 2p": 37, "Sr 4d": 7, "the rest": 14}, "shares_of_the_highest_filled_state_percent": {"O 2p": 62, "Pt 5d": 33, "Cd 4d": 2, "Sr 4d": 1, "the rest": 2}, "shares_of_the_lowest_empty_state_percent": {"O 2p": 11, "Sr 4d": 5, "the rest": 84}}, "ground_state": {"method": "r²SCAN", "program": "our DFT code", "energy_above_hull_meV_per_atom": 0, "magnetic_order": "none"}, "run_times": {"this_property": ["Our DFT code, r²SCAN single point with density of states, 2 runs (22 atoms, 4×4×4 k-mesh, 8×8×8 k-mesh for the density of states): 22 to 23 s each on 16 vCPUs (AMD EPYC).", "Of these, the runs added for the analysis of the shells (methods run: r²SCAN) used 5.9 vCPU-minutes.", "Of these, the runs added for the analysis of the band edges (methods run: r²SCAN) used 6.1 vCPU-minutes.", "A calculation may also rest on runs that weren't added for it."]}}